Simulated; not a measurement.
{"material": "amorphous Sn₀.₉Zr₀.₁O₂ on AlGaAs₂", "family": "amorphous insulators on silicon, germanium and other cubic channels", "design": {"channel": "AlGaAs2", "host": "Sn", "guest": "Zr", "share": 0.1, "nitrogen": 0}, "what": "one periodic stack of amorphous Sn₀.₉Zr₀.₁O₂ and AlGaAs₂(001), with two interfaces", "formula": "Al24Ga24Sn41Zr5As40O104", "method": "A stack is periodic, with two abrupt interfaces on AlGaAs₂(001), and has no native oxide, interlayer, hydrogen or fixed charge. Both of the channel's faces end in Al and Ga. The insulator has just enough extra anions to take the electrons of the faces' cut bonds. The channel is an unstrained, ordered cell of eight atoms, and not a random alloy. The insulator was melted and quenched between the faces by the learned potential PET-MAD, with every mass set to 25 u, under restraints that keep the channel whole, its back bonds free of anions, the anions apart and the film unpolarised. Then r²SCAN relaxed it for up to about eight steps at one k-point, with the channel's inner planes held, and lined up the two sides by the potentials at their atoms. The insulator's edges are medians over 6 cells of the glass alone, which PET-MAD quenched and r²SCAN relaxed. They are from PBE0 with 1/ε∞ of exact exchange, in one snapshot of PET-MAD's zero-point and 300 K vibrations. The channel's edges are HSE06's at r²SCAN's lattice, with the valence edge raised as spin–orbit coupling raises r²SCAN's. The code is our DFT code, but for the channel's lattice and spin–orbit shift and the glass's ε∞, which are VASP's.", "check_against_measurements": {"summary": "This method failed its check, against internal photoemission from one group on 12 channels and photoemission from seven groups on silicon. Between channels, a change in the insulator's conduction edge over the channel's valence edge was 0.68 eV off (root mean square), where 0.5 was allowed and predicting no change gives 0.70. A change of insulator was 0.69 eV off for electrons, against 0.64, and 0.87 for holes, against 0.92. Without silica, both were about twice as far off as predicting no change. Against internal photoemission, the conduction edges of insulators other than silica lay 0.5 eV too low on silicon, on average, and 0.5 eV too high on germanium. Barriers for holes were 0.7 eV too high on average, and Al₂O₃'s and HfO₂'s on silicon 0.9 to 2.3 eV too high. Nine of the alloy channels weren't compared, SiGe among them. The channel's gap, which the barrier for electrons subtracts, is unchecked, as are the density, the permittivity and the bonds.", "properties": {}}, "caveats": ["The potential feels no long-range field, and it sets where the ions near the interface end up, and so the interface's dipole. Melting eight pairs again in r²SCAN moved their mean barriers by up to 0.7 eV, and the standard errors leave that out.", "A stack has a gap if r²SCAN gives it over 0.3 eV at its one k-point. The others are averaged in, and the mean is unsound if they are the majority.", "By our own rule, a cell is partly crystallised if its cations' strongest Bragg peak is over half a perfect crystal's. Glassy ones have 0.15 to 0.4 of it, and some lie between.", "The hybrid's gaps of these glasses can miss those of real films by about 2 eV either way. Silica's is 9.9 eV against a measured 8.9 (Afanas'ev and Stesmans, 2000)."], "this_stack": {"electron_barrier_ev": null, "hole_barrier_ev": null, "r2scan_gap_at_one_k_point_ev": 0.019}, "mean_of_all_stacks": {"electron_barrier_ev": null, "hole_barrier_ev": null, "percent_with_a_gap": 0.0}, "partly_crystallised": false, "strongest_bragg_peak_of_the_cations": 0.357, "mean_atom_of_the_channel_faces": {"bonds_to_insulator_anions": 2.062, "bonds_to_insulator_cations": 0.0, "bonds_along_the_face": 0.0, "share_with_under_four_bonds": 0.0}, "largest_force_left_ev_angstrom": 0.051, "quench_ps": 13.8, "structure_from_learned_potential": {"lattice_angstrom": [[11.347, 0.0, 0.0], [0.0, 11.347, 0.0], [0.0, 0.0, 32.346]], "sites_fractional": [["Al", 0.0231, 0.0295, 0.4524], ["Ga", 0.2411, 0.2371, 0.4355], ["Al", 0.9841, 0.4756, 0.4437], ["Ga", 0.2551, 0.7796, 0.4463], ["Al", 0.4739, 0.975, 0.4445], ["Ga", 0.764, 0.2666, 0.4307], ["Al", 0.5292, 0.5273, 0.4407], ["Ga", 0.7382, 0.7257, 0.4354], ["As", 0.1228, 0.3754, 0.3948], ["As", 0.3784, 0.1186, 0.3951], ["As", 0.1173, 0.8859, 0.3997], ["As", 0.3717, 0.6291, 0.4007], ["As", 0.6228, 0.3834, 0.3923], ["As", 0.8836, 0.1191, 0.3967], ["As", 0.6212, 0.8727, 0.3972], ["As", 0.8799, 0.6132, 0.3945], ["Al", 0.0003, 0.2484, 0.3514], ["Ga", 0.2456, 0.9986, 0.3528], ["Al", 0.0012, 0.7527, 0.3541], ["Ga", 0.2536, 0.5024, 0.3539], ["Al", 0.498, 0.2492, 0.3516], ["Ga", 0.7506, 0.9966, 0.3537], ["Al", 0.4964, 0.7481, 0.3532], ["Ga", 0.7528, 0.5008, 0.3493], ["As", 0.1246, 0.125, 0.307], ["As", 0.3754, 0.375, 0.307], ["As", 0.1246, 0.625, 0.307], ["As", 0.3754, 0.875, 0.307], ["As", 0.6246, 0.125, 0.307], ["As", 0.8754, 0.375, 0.307], ["As", 0.6246, 0.625, 0.307], ["As", 0.8754, 0.875, 0.307], ["Al", 0.0, 0.0, 0.2631], ["Ga", 0.25, 0.25, 0.2631], ["Al", 0.0, 0.5, 0.2631], ["Ga", 0.25, 0.75, 0.2631], ["Al", 0.5, 0.0, 0.2631], ["Ga", 0.75, 0.25, 0.2631], ["Al", 0.5, 0.5, 0.2631], ["Ga", 0.75, 0.75, 0.2631], ["As", 0.1246, 0.375, 0.2193], ["As", 0.3754, 0.125, 0.2193], ["As", 0.1246, 0.875, 0.2193], ["As", 0.3754, 0.625, 0.2193], ["As", 0.6246, 0.375, 0.2193], ["As", 0.8754, 0.125, 0.2193], ["As", 0.6246, 0.875, 0.2193], ["As", 0.8754, 0.625, 0.2193], ["Al", 0.0, 0.25, 0.1754], ["Ga", 0.25, 0.0, 0.1754], ["Al", 0.0, 0.75, 0.1754], ["Ga", 0.25, 0.5, 0.1754], ["Al", 0.5, 0.25, 0.1754], ["Ga", 0.75, 0.0, 0.1754], ["Al", 0.5, 0.75, 0.1754], ["Ga", 0.75, 0.5, 0.1754], ["As", 0.1246, 0.125, 0.1316], ["As", 0.3754, 0.375, 0.1316], ["As", 0.1246, 0.625, 0.1316], ["As", 0.3754, 0.875, 0.1316], ["As", 0.6246, 0.125, 0.1316], ["As", 0.8754, 0.375, 0.1316], ["As", 0.6246, 0.625, 0.1316], ["As", 0.8754, 0.875, 0.1316], ["Al", 0.0042, 0.0004, 0.0843], ["Ga", 0.2433, 0.2515, 0.0862], ["Al", 0.9984, 0.505, 0.087], ["Ga", 0.2505, 0.7483, 0.083], ["Al", 0.496, 0.003, 0.0875], ["Ga", 0.7499, 0.2512, 0.0874], ["Al", 0.4973, 0.5061, 0.0871], ["Ga", 0.7494, 0.7503, 0.0885], ["As", 0.1203, 0.3797, 0.043], ["As", 0.3742, 0.1286, 0.0441], ["As", 0.1179, 0.8671, 0.037], ["As", 0.3872, 0.6305, 0.038], ["As", 0.6272, 0.3825, 0.0479], ["As", 0.8842, 0.1396, 0.0407], ["As", 0.6217, 0.8758, 0.0443], ["As", 0.8847, 0.6447, 0.0468], ["Al", 0.9726, 0.2974, 0.9921], ["Ga", 0.2766, 0.9751, 0.0023], ["Al", 0.9702, 0.7709, 0.9823], ["Ga", 0.2698, 0.4822, 0.9991], ["Al", 0.4795, 0.2849, 0.0038], ["Ga", 0.7569, 0.9993, 0.0064], ["Al", 0.5107, 0.7676, 0.9899], ["Ga", 0.7691, 0.5041, 0.0089], ["O", 0.0806, 0.372, 0.8654], ["O", 0.807, 0.7165, 0.8939], ["Sn", 0.6253, 0.1649, 0.9196], ["Sn", 0.5777, 0.3055, 0.6637], ["O", 0.9389, 0.7903, 0.566], ["O", 0.6369, 0.7263, 0.728], ["O", 0.6426, 0.7268, 0.8155], ["O", 0.2571, 0.8291, 0.8906], ["Sn", 0.8249, 0.6888, 0.6061], ["O", 0.6878, 0.5378, 0.779], ["O", 0.5683, 0.2063, 0.9722], ["O", 0.3416, 0.0152, 0.8283], ["O", 0.1065, 0.2004, 0.7088], ["Sn", 0.8535, 0.3151, 0.5177], ["O", 0.1587, 0.1104, 0.8721], ["O", 0.492, 0.9154, 0.6431], ["O", 0.6877, 0.2716, 0.7751], ["O", 0.9445, 0.9922, 0.496], ["O", 0.6995, 0.4231, 0.6918], ["O", 0.3919, 0.3384, 0.7142], ["O", 0.5763, 0.2054, 0.7144], ["Sn", 0.1453, 0.614, 0.5247], ["Sn", 0.5433, 0.8273, 0.6918], ["Sn", 0.8662, 0.9513, 0.9245], ["O", 0.876, 0.5609, 0.732], ["O", 0.0398, 0.3065, 0.9429], ["O", 0.1516, 0.7495, 0.4876], ["O", 0.3204, 0.2971, 0.7954], ["O", 0.5387, 0.0696, 0.4774], ["Sn", 0.7758, 0.4177, 0.7479], ["Sn", 0.1298, 0.9665, 0.9063], ["Sn", 0.2971, 0.2123, 0.6872], ["O", 0.0717, 0.6385, 0.8819], ["O", 0.7487, 0.9754, 0.6177], ["Sn", 0.8449, 0.8682, 0.5199], ["O", 0.4343, 0.204, 0.6424], ["O", 0.5271, 0.0518, 0.5736], ["O", 0.4883, 0.0557, 0.9017], ["Sn", 0.0759, 0.8483, 0.6068], ["Sn", 0.5939, 0.8891, 0.5919], ["Zr", 0.7654, 0.7049, 0.7661], ["O", 0.9103, 0.6278, 0.8115], ["O", 0.7266, 0.2646, 0.6356], ["Zr", 0.0344, 0.5031, 0.9314], ["O", 0.739, 0.937, 0.8781], ["O", 0.4678, 0.7714, 0.5766], ["O", 0.4934, 0.86, 0.8617], ["Sn", 0.0658, 0.1365, 0.6518], ["O", 0.6813, 0.5676, 0.9657], ["O", 0.6311, 0.6267, 0.4655], ["Sn", 0.0267, 0.2164, 0.8886], ["Zr", 0.3903, 0.5271, 0.6878], ["O", 0.6713, 0.9856, 0.8006], ["Sn", 0.9484, 0.75, 0.8558], ["O", 0.6946, 0.9459, 0.5375], ["O", 0.4065, 0.8709, 0.728], ["Sn", 0.7347, 0.5182, 0.9118], ["O", 0.52, 0.441, 0.484], ["O", 0.0249, 0.8478, 0.9359], ["O", 0.2324, 0.5033, 0.7217], ["O", 0.2488, 0.101, 0.5584], ["Sn", 0.8566, 0.393, 0.655], ["O", 0.5595, 0.3864, 0.8241], ["O", 0.2864, 0.302, 0.4873], ["Sn", 0.2536, 0.1263, 0.7953], ["O", 0.8447, 0.8728, 0.9806], ["O", 0.8674, 0.1741, 0.8573], ["O", 0.9603, 0.6312, 0.9606], ["O", 0.8399, 0.7559, 0.4764], ["O", 0.2625, 0.0045, 0.9447], ["O", 0.4904, 0.4458, 0.6496], ["O", 0.5092, 0.1335, 0.7853], ["O", 0.7136, 0.709, 0.5576], ["O", 0.1031, 0.7985, 0.82], ["Sn", 0.2641, 0.9338, 0.7029], ["O", 0.6944, 0.3385, 0.9003], ["Sn", 0.82, 0.8996, 0.6731], ["O", 0.9507, 0.2556, 0.6254], ["O", 0.8574, 0.1005, 0.7692], ["O", 0.0302, 0.0201, 0.6052], ["O", 0.6357, 0.155, 0.8571], ["O", 0.1904, 0.5271, 0.9527], ["Sn", 0.8352, 0.0116, 0.8272], ["O", 0.2175, 0.8295, 0.6518], ["O", 0.7045, 0.7768, 0.644], ["O", 0.0735, 0.5331, 0.5752], ["Sn", 0.8252, 0.1298, 0.6127], ["O", 0.1261, 0.9482, 0.7407], ["O", 0.1047, 0.6912, 0.7332], ["O", 0.8747, 0.4104, 0.9795], ["O", 0.8633, 0.3693, 0.8044], ["O", 0.4364, 0.6905, 0.6698], ["O", 0.1539, 0.5577, 0.8141], ["O", 0.3778, 0.376, 0.9843], ["O", 0.5513, 0.7898, 0.9359], ["Sn", 0.6429, 0.7733, 0.8778], ["O", 0.1916, 0.2823, 0.6417], ["O", 0.3651, 0.6035, 0.8276], ["O", 0.8847, 0.3103, 0.7152], ["Sn", 0.1682, 0.2226, 0.5241], ["Sn", 0.6241, 0.124, 0.5247], ["Sn", 0.9925, 0.2275, 0.7545], ["Sn", 0.1663, 0.438, 0.6126], ["O", 0.9006, 0.064, 0.6713], ["O", 0.3944, 0.8689, 0.9818], ["Sn", 0.0506, 0.5329, 0.7196], ["O", 0.8857, 0.4785, 0.8846], ["O", 0.7406, 0.0591, 0.9502], ["O", 0.3751, 0.8738, 0.4601], ["O", 0.8779, 0.8452, 0.8028], ["O", 0.278, 0.5594, 0.6367], ["Sn", 0.676, 0.0936, 0.7494], ["O", 0.4462, 0.501, 0.7627], ["Sn", 0.4016, 0.4147, 0.5284], ["O", 0.0843, 0.1592, 0.7994], ["O", 0.0099, 0.271, 0.54], ["O", 0.4945, 0.2574, 0.5441], ["O", 0.6761, 0.9642, 0.7065], ["O", 0.0485, 0.5138, 0.4884], ["Zr", 0.4959, 0.3003, 0.7681], ["Sn", 0.5441, 0.5676, 0.8162], ["O", 0.2725, 0.3394, 0.569], ["O", 0.776, 0.1832, 0.5568], ["O", 0.233, 0.0622, 0.6594], ["O", 0.3068, 0.558, 0.5217], ["O", 0.0282, 0.4651, 0.6631], ["O", 0.1292, 0.1388, 0.4673], ["Sn", 0.7246, 0.3014, 0.8391], ["Sn", 0.5167, 0.026, 0.8361], ["O", 0.311, 0.1, 0.7361], ["O", 0.6011, 0.5905, 0.8779], ["Sn", 0.2215, 0.6932, 0.8499], ["O", 0.066, 0.4049, 0.7673], ["Sn", 0.4068, 0.9041, 0.9189], ["O", 0.5194, 0.5066, 0.5636], ["Sn", 0.3401, 0.7329, 0.6159], ["Sn", 0.0267, 0.8207, 0.7614], ["Zr", 0.2716, 0.4674, 0.7814], ["O", 0.7856, 0.4661, 0.5323], ["Sn", 0.6429, 0.5623, 0.5269], ["O", 0.8138, 0.5225, 0.6183], ["Sn", 0.9926, 0.4776, 0.8276], ["O", 0.1949, 0.7488, 0.5772], ["O", 0.9917, 0.0788, 0.9301], ["O", 0.7247, 0.2271, 0.4852], ["Sn", 0.3923, 0.1675, 0.5832], ["O", 0.944, 0.7858, 0.6446], ["O", 0.8854, 0.3602, 0.4563], ["O", 0.8744, 0.8186, 0.7265], ["O", 0.9648, 0.933, 0.868]]}, "structure_after_r2scan": {"lattice_angstrom": [[11.347, 0.0, 0.0], [0.0, 11.347, 0.0], [0.0, 0.0, 32.346]], "sites_fractional": [["Al", 0.0249, 0.0323, 0.4501], ["Ga", 0.2419, 0.2389, 0.4347], ["Al", 0.9835, 0.4767, 0.4438], ["Ga", 0.2542, 0.7778, 0.4474], ["Al", 0.4719, 0.9768, 0.4441], ["Ga", 0.7646, 0.2685, 0.4308], ["Al", 0.5278, 0.5267, 0.4408], ["Ga", 0.7363, 0.727, 0.4366], ["As", 0.1233, 0.3777, 0.3951], ["As", 0.3772, 0.1198, 0.3948], ["As", 0.1179, 0.8858, 0.3994], ["As", 0.3699, 0.6286, 0.4008], ["As", 0.6226, 0.3836, 0.3927], ["As", 0.8816, 0.1194, 0.3967], ["As", 0.6219, 0.874, 0.398], ["As", 0.8785, 0.6152, 0.3953], ["Al", 0.0006, 0.2492, 0.3517], ["Ga", 0.2462, 0.9983, 0.3524], ["Al", 0.0005, 0.7524, 0.354], ["Ga", 0.2534, 0.5029, 0.3531], ["Al", 0.4985, 0.2494, 0.3515], ["Ga", 0.7494, 0.9964, 0.3531], ["Al", 0.4967, 0.7484, 0.3537], ["Ga", 0.7529, 0.5016, 0.3496], ["As", 0.1246, 0.125, 0.307], ["As", 0.3754, 0.375, 0.307], ["As", 0.1246, 0.625, 0.307], ["As", 0.3754, 0.875, 0.307], ["As", 0.6246, 0.125, 0.307], ["As", 0.8754, 0.375, 0.307], ["As", 0.6246, 0.625, 0.307], ["As", 0.8754, 0.875, 0.307], ["Al", 0.0, 0.0, 0.2631], ["Ga", 0.25, 0.25, 0.2631], ["Al", 0.0, 0.5, 0.2631], ["Ga", 0.25, 0.75, 0.2631], ["Al", 0.5, 0.0, 0.2631], ["Ga", 0.75, 0.25, 0.2631], ["Al", 0.5, 0.5, 0.2631], ["Ga", 0.75, 0.75, 0.2631], ["As", 0.1246, 0.375, 0.2193], ["As", 0.3754, 0.125, 0.2193], ["As", 0.1246, 0.875, 0.2193], ["As", 0.3754, 0.625, 0.2193], ["As", 0.6246, 0.375, 0.2193], ["As", 0.8754, 0.125, 0.2193], ["As", 0.6246, 0.875, 0.2193], ["As", 0.8754, 0.625, 0.2193], ["Al", 0.0, 0.25, 0.1754], ["Ga", 0.25, 0.0, 0.1754], ["Al", 0.0, 0.75, 0.1754], ["Ga", 0.25, 0.5, 0.1754], ["Al", 0.5, 0.25, 0.1754], ["Ga", 0.75, 0.0, 0.1754], ["Al", 0.5, 0.75, 0.1754], ["Ga", 0.75, 0.5, 0.1754], ["As", 0.1246, 0.125, 0.1316], ["As", 0.3754, 0.375, 0.1316], ["As", 0.1246, 0.625, 0.1316], ["As", 0.3754, 0.875, 0.1316], ["As", 0.6246, 0.125, 0.1316], ["As", 0.8754, 0.375, 0.1316], ["As", 0.6246, 0.625, 0.1316], ["As", 0.8754, 0.875, 0.1316], ["Al", 0.0059, 0.9992, 0.0842], ["Ga", 0.2421, 0.2506, 0.0849], ["Al", 0.001, 0.5022, 0.0866], ["Ga", 0.2532, 0.7457, 0.0839], ["Al", 0.4977, 0.0011, 0.0871], ["Ga", 0.7522, 0.2475, 0.088], ["Al", 0.4985, 0.5029, 0.0875], ["Ga", 0.7507, 0.7488, 0.0892], ["As", 0.1174, 0.3793, 0.0384], ["As", 0.3728, 0.1232, 0.0427], ["As", 0.1208, 0.8628, 0.0375], ["As", 0.3862, 0.6237, 0.0374], ["As", 0.6231, 0.3729, 0.0485], ["As", 0.8843, 0.1362, 0.0394], ["As", 0.6234, 0.8708, 0.044], ["As", 0.8834, 0.6401, 0.0465], ["Al", 0.9589, 0.2957, 0.9902], ["Ga", 0.2781, 0.9676, 0.0013], ["Al", 0.9819, 0.7596, 0.9851], ["Ga", 0.278, 0.4747, 0.9951], ["Al", 0.4826, 0.2724, 0.0025], ["Ga", 0.7653, 0.986, 0.0066], ["Al", 0.5122, 0.7572, 0.9918], ["Ga", 0.7582, 0.5012, 0.0122], ["O", 0.0816, 0.349, 0.8617], ["O", 0.825, 0.7301, 0.8989], ["Sn", 0.6282, 0.1376, 0.9203], ["Sn", 0.563, 0.2902, 0.6666], ["O", 0.9383, 0.779, 0.5654], ["O", 0.6261, 0.7122, 0.731], ["O", 0.6458, 0.7048, 0.8195], ["O", 0.259, 0.815, 0.8893], ["Sn", 0.8219, 0.6745, 0.6071], ["O", 0.6821, 0.5216, 0.78], ["O", 0.5769, 0.1964, 0.9715], ["O", 0.3427, 0.9883, 0.8282], ["O", 0.0962, 0.1906, 0.7057], ["Sn", 0.8521, 0.3202, 0.5184], ["O", 0.1612, 0.0986, 0.8692], ["O", 0.4918, 0.8836, 0.6349], ["O", 0.6828, 0.2513, 0.7751], ["O", 0.9533, 0.995, 0.4954], ["O", 0.6886, 0.4057, 0.6938], ["O", 0.3915, 0.3232, 0.7127], ["O", 0.5665, 0.1828, 0.7153], ["Sn", 0.1422, 0.6125, 0.525], ["Sn", 0.5485, 0.8051, 0.6875], ["Sn", 0.8682, 0.9215, 0.9232], ["O", 0.8719, 0.5401, 0.7334], ["O", 0.0298, 0.301, 0.9411], ["O", 0.1469, 0.7494, 0.488], ["O", 0.3165, 0.2747, 0.7976], ["O", 0.5336, 0.0735, 0.4775], ["Sn", 0.7691, 0.3995, 0.7495], ["Sn", 0.1316, 0.9529, 0.9053], ["Sn", 0.2828, 0.2007, 0.6889], ["O", 0.0779, 0.6307, 0.8822], ["O", 0.7441, 0.9524, 0.615], ["Sn", 0.8579, 0.8707, 0.5192], ["O", 0.4239, 0.1884, 0.6428], ["O", 0.5311, 0.0493, 0.5726], ["O", 0.4876, 0.0361, 0.9022], ["Sn", 0.077, 0.8312, 0.607], ["Sn", 0.5991, 0.8797, 0.5811], ["Zr", 0.7579, 0.6878, 0.7673], ["O", 0.9104, 0.6118, 0.8124], ["O", 0.7119, 0.2449, 0.6383], ["Zr", 0.0536, 0.4978, 0.9299], ["O", 0.7388, 0.9244, 0.8763], ["O", 0.4604, 0.7825, 0.5635], ["O", 0.4991, 0.837, 0.8634], ["Sn", 0.0602, 0.1209, 0.6485], ["O", 0.681, 0.5641, 0.9662], ["O", 0.6265, 0.629, 0.466], ["Sn", 0.0234, 0.2009, 0.8882], ["Zr", 0.3735, 0.5123, 0.6813], ["O", 0.6689, 0.962, 0.799], ["Sn", 0.9533, 0.7357, 0.8548], ["O", 0.7017, 0.9476, 0.5323], ["O", 0.4127, 0.8639, 0.7218], ["Sn", 0.7471, 0.473, 0.9211], ["O", 0.5193, 0.4423, 0.4851], ["O", 0.0324, 0.8338, 0.9365], ["O", 0.2318, 0.4838, 0.7262], ["O", 0.249, 0.0967, 0.5565], ["Sn", 0.844, 0.3751, 0.6566], ["O", 0.5625, 0.3612, 0.8278], ["O", 0.2881, 0.2992, 0.4868], ["Sn", 0.2454, 0.1077, 0.8024], ["O", 0.8547, 0.8593, 0.982], ["O", 0.8685, 0.1559, 0.8545], ["O", 0.9905, 0.6152, 0.9655], ["O", 0.8368, 0.7517, 0.4787], ["O", 0.2645, 0.9929, 0.9428], ["O", 0.4855, 0.4306, 0.6469], ["O", 0.5059, 0.1113, 0.787], ["O", 0.6987, 0.7091, 0.563], ["O", 0.1076, 0.7799, 0.8172], ["Sn", 0.2615, 0.9251, 0.7042], ["O", 0.7083, 0.3069, 0.9015], ["Sn", 0.8199, 0.8817, 0.6737], ["O", 0.937, 0.2393, 0.6253], ["O", 0.8506, 0.0798, 0.7678], ["O", 0.0341, 0.0019, 0.6032], ["O", 0.6345, 0.1319, 0.8575], ["O", 0.2164, 0.5149, 0.9441], ["Sn", 0.8342, 0.9922, 0.8263], ["O", 0.2216, 0.8232, 0.6508], ["O", 0.7091, 0.7538, 0.6508], ["O", 0.0663, 0.5385, 0.5767], ["Sn", 0.8088, 0.1153, 0.613], ["O", 0.1121, 0.9274, 0.7353], ["O", 0.0977, 0.6713, 0.7304], ["O", 0.847, 0.3986, 0.976], ["O", 0.8529, 0.3578, 0.8067], ["O", 0.4314, 0.6756, 0.663], ["O", 0.1522, 0.5408, 0.8149], ["O", 0.385, 0.3664, 0.9819], ["O", 0.5536, 0.7731, 0.9373], ["Sn", 0.6505, 0.7489, 0.882], ["O", 0.1812, 0.2613, 0.6379], ["O", 0.3676, 0.5844, 0.8306], ["O", 0.8737, 0.2899, 0.7158], ["Sn", 0.1671, 0.2208, 0.5232], ["Sn", 0.6227, 0.1289, 0.5236], ["Sn", 0.9866, 0.2058, 0.7534], ["Sn", 0.1425, 0.4185, 0.6107], ["O", 0.895, 0.0454, 0.6688], ["O", 0.3957, 0.8585, 0.9816], ["Sn", 0.048, 0.5096, 0.7207], ["O", 0.8946, 0.4769, 0.8872], ["O", 0.7458, 0.0353, 0.9492], ["O", 0.3739, 0.8741, 0.4593], ["O", 0.877, 0.8265, 0.8024], ["O", 0.254, 0.5209, 0.6402], ["Sn", 0.6689, 0.072, 0.7491], ["O", 0.4479, 0.4684, 0.7706], ["Sn", 0.3945, 0.413, 0.528], ["O", 0.0748, 0.1291, 0.7971], ["O", 0.0096, 0.2746, 0.5405], ["O", 0.4897, 0.2581, 0.5452], ["O", 0.6708, 0.9484, 0.7035], ["O", 0.0408, 0.5123, 0.4903], ["Zr", 0.4908, 0.2785, 0.7695], ["Sn", 0.5493, 0.5418, 0.8221], ["O", 0.26, 0.3381, 0.5669], ["O", 0.7711, 0.1832, 0.5577], ["O", 0.2291, 0.0497, 0.6603], ["O", 0.2995, 0.5521, 0.5152], ["O", 0.017, 0.4432, 0.6641], ["O", 0.1292, 0.1421, 0.4658], ["Sn", 0.7221, 0.2766, 0.8395], ["Sn", 0.5185, 0.0008, 0.8367], ["O", 0.2959, 0.0877, 0.7392], ["O", 0.6264, 0.5634, 0.881], ["Sn", 0.225, 0.6784, 0.8496], ["O", 0.0558, 0.3822, 0.7682], ["Sn", 0.4079, 0.8852, 0.9191], ["O", 0.5058, 0.5125, 0.5637], ["Sn", 0.357, 0.7627, 0.6123], ["Sn", 0.0228, 0.7993, 0.7601], ["Zr", 0.2736, 0.4482, 0.7851], ["O", 0.7768, 0.4691, 0.5331], ["Sn", 0.6314, 0.562, 0.5267], ["O", 0.8099, 0.5075, 0.6193], ["Sn", 0.9877, 0.4593, 0.828], ["O", 0.2037, 0.7439, 0.5766], ["O", 0.9922, 0.0618, 0.9272], ["O", 0.7238, 0.2316, 0.4856], ["Sn", 0.3908, 0.16, 0.5828], ["O", 0.9444, 0.7697, 0.6442], ["O", 0.8848, 0.3612, 0.4568], ["O", 0.8683, 0.7989, 0.7268], ["O", 0.9718, 0.9169, 0.8662]]}, "definitions": "The barrier for holes is the channel's valence edge less the insulator's, and that for electrons is the insulator's conduction edge less the channel's. By our own rule, the glass's valence edge passes over one filled level for every 20 anions, which in oxides usually puts it 0.2 to 0.7 eV under the highest, and with nitrogen can put it further. Its conduction edge passes over up to as many empty levels that are spread over fewer than ten atoms.", "notes_on_the_results": {"why_null": "Most of this design's stacks have no gap, so charge can cross their interfaces and pin the line-up. The mean barriers are left null, as are those of each stack with no gap."}, "run_times": ["r²SCAN and HSE06 on the channel's crystal in our DFT code (8 atoms): 41 s on 16 vCPUs (AMD EPYC).", "melt, quench and vibrations of the glass with PET-MAD, 6 runs (111 atoms): 1,731 to 2,697 s each on 4 vCPUs (AMD EPYC).", "r²SCAN relaxation of the glass in our DFT code, 6 runs (111 atoms): 116 to 517 s each on 16 vCPUs (AMD EPYC, Intel Xeon).", "levels of the glass in our DFT code, once with HSE06 and twice with dielectric-dependent PBE0, 6 runs (111 atoms): 345 to 764 s each on 16 vCPUs (AMD EPYC, Intel Xeon).", "melt and quench of the insulator on the channel with PET-MAD, 10 runs (238 atoms): 561 to 1,138 s each on 16 vCPUs (AMD EPYC, Intel Xeon).", "r²SCAN relaxation of the stack in our DFT code, 10 runs (238 atoms): 282 to 430 s each on 16 vCPUs (AMD EPYC, Intel Xeon)."]}